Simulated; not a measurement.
{"formula": "Zr2NiRuBi2", "space_group": "I-42d", "property": "Seebeck coefficient against doping and temperature", "of": {"carriers": "holes"}, "method": {"name": "Boltzmann equation at a constant relaxation time, on r²SCAN's bands with spin–orbit coupling", "program": "The DFT code and BoltzTraP2 26.3.1", "known_error": "In our tests on 18 doped crystals with gaps under 1 eV in r²SCAN, it missed 76 measured coefficients by 24 μV/K in the median, and nine in ten by under 100."}, "notes": ["BoltzTraP2 interpolated the bands from 132 k-points that symmetry leaves distinct, and misses further points near the edges by about 2 meV.", "In an intermetallic compound of a transition metal, HSE06 can make the gap far too wide.", "Each mass is that of one parabolic band with as many holes and the same conductivity or Seebeck coefficient. Those are of the holes alone, and count the undoped crystal's own among them.", "The values without an axis are for grains of all orientations side by side.", "While one sign of carrier conducts, the coefficient depends on how the relaxation time changes with energy, and not on its length. The second set of values has scattering in proportion to the density of states, which in doped crystals missed measurements by more, nearly always falling short, and sometimes had the wrong sign.", "Doping only moves the Fermi level in the static crystal's bands, which is crude at 10²¹ per cm³. Phonon drag and polarons are left out, and whether the crystal can be so doped or so heated isn't calculated.", "The remaining notes are on the crystal's structure and ground state.", "Without spin–orbit coupling, the gap in r²SCAN of a compound of Pb, Bi or Po can be far wider than the real one, as it is in PbTe and Bi₂Te₃."], "caution": "Some of these results are doubtful; see the notes after them.", "structure": {"cell": {"a": 6.333, "c": 12.638}, "sites": [["Zr", "8d", 0.2538, 0.25, 0.125], ["Ni", "4a", 0, 0, 0], ["Ru", "4b", 0, 0, 0.5], ["Bi", "8d", 0.7592, 0.25, 0.125]], "relaxed_in": "r²SCAN", "starting_structure": "a calculated one from the Open Quantum Materials Database"}, "values": {"net_doping_per_cm3": [1e+18, 1e+19, 1e+20, 1e+21], "seebeck_coefficient_microvolt_per_K": {"300 K": [455, 267, 133, 87], "600 K": [397, 434, 264, 146], "900 K": [-22, 229, 343, 187]}, "seebeck_coefficient_with_scattering_by_density_of_states_microvolt_per_K": {"300 K": [366, 178, 48, -17], "600 K": [339, 294, 121, 11], "900 K": [-74, 117, 190, 52]}, "seebeck_coefficient_by_axis_microvolt_per_K": {"a": {"300 K": [465, 276, 135, 94], "600 K": [365, 442, 272, 152], "900 K": [-62, 199, 350, 194]}, "c": {"300 K": [438, 251, 127, 73], "600 K": [466, 417, 248, 130], "900 K": [110, 310, 326, 170]}}, "conductivity_over_relaxation_time_1e18_per_ohm_m_s": {"300 K": [0.039, 0.38, 3.3, 23], "600 K": [0.042, 0.29, 2.7, 21], "900 K": [0.35, 0.4, 2.1, 18]}, "conductivity_over_relaxation_time_by_axis_1e18_per_ohm_m_s": {"a": {"300 K": [0.037, 0.36, 3.3, 24], "600 K": [0.043, 0.29, 2.8, 22], "900 K": [0.41, 0.43, 2.2, 19]}, "c": {"300 K": [0.045, 0.43, 3.3, 21], "600 K": [0.039, 0.29, 2.6, 18], "900 K": [0.25, 0.32, 1.9, 15]}}, "undoped_seebeck_coefficient_microvolt_per_K": {"300 K": 11, "600 K": -31, "900 K": -54}, "undoped_seebeck_coefficient_with_scattering_by_density_of_states_microvolt_per_K": {"300 K": 382, "600 K": 41, "900 K": -98}, "undoped_seebeck_coefficient_by_axis_microvolt_per_K": {"a": {"300 K": -124, "600 K": -94, "900 K": -93}, "c": {"300 K": 330, "600 K": 152, "900 K": 79}}, "undoped_conductivity_over_relaxation_time_1e18_per_ohm_m_s": {"300 K": 6e-05, "600 K": 0.031, "900 K": 0.36}, "undoped_conductivity_over_relaxation_time_by_axis_1e18_per_ohm_m_s": {"a": {"300 K": 6.3e-05, "600 K": 0.035, "900 K": 0.41}, "c": {"300 K": 5.3e-05, "600 K": 0.024, "900 K": 0.25}}, "undoped_carriers_of_each_sign_per_cm3": {"300 K": 770000000000000.0, "600 K": 5e+17, "900 K": 6.8e+18}, "fermi_level_below_the_valence_band_top_eV": {"300 K": [-0.07, 0.0, 0.09, 0.23], "600 K": [-0.21, -0.1, 0.03, 0.19], "900 K": [-0.27, -0.22, -0.06, 0.15]}, "conductivity_mass_in_electron_masses": {"300 K": [0.71, 0.74, 0.85, 1.2], "600 K": [0.96, 0.97, 1.0, 1.4], "900 K": [1.3, 1.3, 1.3, 1.6]}, "seebeck_mass_in_electron_masses": {"300 K": [0.74, 0.78, 1.1, 3.1], "600 K": [1.5, 1.5, 1.8, 2.9], "900 K": [2.2, 2.2, 2.4, 2.9]}, "highest_power_factor_over_relaxation_time_1e10_W_per_m_K2_s": {"300 K": 18, "600 K": 44, "900 K": 62}, "doping_at_that_power_factor_per_cm3": {"300 K": 1e+21, "600 K": 1e+21, "900 K": 1e+21}, "seebeck_coefficient_at_that_power_factor_microvolt_per_K": {"300 K": 87, "600 K": 146, "900 K": 187}, "with_a_coefficient_of_at_least_100_microvolt_per_K": {"highest_power_factor_over_relaxation_time_1e10_W_per_m_K2_s": {"300 K": 11}, "doping_at_that_power_factor_per_cm3": {"300 K": 4e+20}, "seebeck_coefficient_at_that_power_factor_microvolt_per_K": {"300 K": 100}}, "gap_of_these_bands_eV": 0.53}, "ground_state": {"method": "r²SCAN", "program": "dft", "energy_above_hull_meV_per_atom": 0, "magnetic_order": "none"}, "notes_on_the_results": {"notes": ["The undoped crystal's own electrons and holes change the coefficient by 10 μV/K or more up to 10¹⁸ per cm³ at 600 K and up to 10¹⁹ at 900 K, and the second set's often at heavier doping and lower temperature too. Those values, of which some even have their sign reversed, hang on the gap, and on giving electrons and holes the same relaxation time. HSE06 gives these bands a gap of 0.67 eV.", "The bands have a gap of 0.53 eV, against a gap of 0.54 eV without spin–orbit coupling.", "Within 0.3 eV of their top, the valence bands have maxima at Γ (one valley), at Γ (one valley, 0.11 eV lower), at the zone-boundary point k = (0.5, 0.5, 0.5) (2 valleys, in one spin–orbit branch, 0.21 eV lower), at the zone-boundary point k = (0.5, 0.5, 0) (2 valleys, shared by 3 bands of one spin, 0.23 eV lower) and further off at other points. Here k is in the reciprocal axes of the conventional cell. Valleys with a barrier of under 15 meV between them count as one. Where the coupling parts the spins, a valley that is named for a point may lie beside it.", "The undoped values hang on the gap, and the coefficient above all on the assumption that electrons and holes have the same relaxation time. At 600 K the two sets disagree even in its sign, so the bands alone don't settle it. At 300 K they hold only for a perfect crystal, since a real one's defects can outnumber so few carriers. At 300 K the coefficient can be tens of μV/K off, since the sums count no state over 18 kT from the Fermi level.", "The highest power factor is sought among the dopings of 10¹⁷ to 10²¹ per cm³ that give the coefficient the carriers' own sign, and leave the Fermi level within 0.5 eV of the gap. At 300, 600 and 900 K it is still rising at one of those limits. At 300 K its coefficient is under 100 μV/K in size, so the carriers' own conduction of heat would leave a poor thermoelectric."]}, "run_times": {"this_property": ["r²SCAN+SOC single point with band energies, 3 runs (12 atoms, 75 k-points): from 33 s (bands at 20 k-points) to 85 s (bands at 60 k-points) on 16 vCPUs (Intel Xeon), summing to 3.4 min.", "BoltzTraP2, band interpolation and Boltzmann transport (12 atoms, 28 bands, 132 irreducible k-points): 7 s on 4 vCPUs (AMD EPYC).", "BoltzTraP2, band interpolation and search for valleys (12 atoms, 28 bands, 132 irreducible k-points): 3 s on 4 vCPUs (AMD EPYC).", "Together these used 54 vCPU-minutes."]}}